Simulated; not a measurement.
{"formula": "CsCu2H3", "space_group": "Cmcm", "property": "Bader charges", "method": {"name": "r²SCAN, with Bader's analysis of the density", "program": "our DFT code", "known_error": "In our tests on over 100 crystals, our DFT code's and VASP's mean charges of an element differed by 0.01 e in the median, and by about 0.3 e at most, in perchlorates, where our DFT code's match a calculation with all the electrons."}, "notes": ["Sites are numbered by element in the order of the structure's list, and are given only where an element's atoms differ by 0.05 e or more.", "A Bader charge is not an oxidation state: in a salt it's usually smaller, and in an alloy it also counts how the atoms share the space.", "Our own script averages the atoms' charges, and gives any maximum of the density on a bond between two like atoms of a non-metal or metalloid to those atoms.", "The remaining notes are on the crystal's structure and ground state.", "The gap in r²SCAN is typically 20 to 30% too narrow, by our tests."], "structure": {"cell": {"a": 8.172, "b": 10.812, "c": 4.704}, "sites": [["Cs", "4c", 0, 0.1861, 0.25], ["Cu", "8e", 0.3496, 0, 0], ["H", "4c", 0, 0.5672, 0.25], ["H", "8g", 0.2434, 0.9255, 0.25]], "relaxed_in": "r²SCAN", "starting_structure": "a calculated one, made by putting other elements into a structure from the Materials Project or the Crystallography Open Database and relaxing it with the learned potential PET-OMat"}, "values": {"mean_charges_e": {"Cs": 0.78, "Cu": 0.23, "H": -0.41}, "charges_of_unlike_sites_e": {"H1": -0.37, "H2": -0.44}, "mean_basin_volumes_Å3": {"Cs": 41.0, "Cu": 16.5, "H": 9.9}}, "ground_state": {"method": "r²SCAN", "program": "our DFT code", "energy_above_hull_meV_per_atom": 33, "magnetic_order": "none"}, "run_times": {"this_property": ["Our DFT code, r²SCAN single point with Bader charges (12 atoms, 192 k-points): 24 s on 4 vCPUs (Intel Xeon)."]}}